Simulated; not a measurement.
{"formula": "CePaV2O8", "space_group": "C2", "property": "magnetic ordering temperature, exchange couplings and magnons", "method": {"name": "r²SCAN+U (U = 1 eV on Ce and 1 eV on V) fit to collinear orders' energies, with a classical Monte Carlo", "program": "The DFT code and UppASD 6.0.2", "known_error": "On oxides and fluorides with a U it was mostly too low, and came within a quarter of the measured ordering temperature for 7 of 9 in our first test but only 1 of 11 in a second, where it gave 0.1 to 2 times the measured one, and it was far too high for a ferromagnetic iodide."}, "notes": ["The couplings are from the energies of collinear orders, with the relaxed crystal held. 21 runs were made, in cells of up to 48 atoms. The k-meshes have 36 to 72 points.", "The Curie–Weiss temperature is much rougher than an ordering temperature, and can have the wrong sign where couplings compete.", "A coupling's neighbours are the number of such pairs that an atom of its first site has, on average.", "With a U the couplings and magnons may still be too strong. Classical spins order too low, which can hide that in the temperature.", "An element's sites are numbered as they come in the structure.", "The values leave out spin–orbit coupling.", "The remaining notes are on the crystal's structure and ground state.", "Few compounds of Pa have been made, so a missing competing phase is likelier than usual.", "In our tests on oxides, the gap in r²SCAN with a U missed measured ones by 0.5 eV on average, and was about as often too wide as too narrow.", "r²SCAN+U can choose the wrong magnetic order, or give one to a crystal that really has none.", "With a U, an order of the d orbitals can distort a crystal far more than it really does."], "caution": "Some of these results are doubtful; see the notes after them.", "structure": {"cell": {"a": 6.769, "b": 10.939, "c": 4.996, "beta": 129.67}, "sites": [["Ce", "2a", 0, 0, 0], ["Pa", "2b", 0, 0.2681, 0.5], ["V", "2a", 0, 0.5404, 0], ["V", "2b", 0, 0.7202, 0.5], ["O", "4c", 0.1447, 0.4268, 0.8972], ["O", "4c", 0.1626, 0.8382, 0.4006], ["O", "4c", 0.2303, 0.6002, 0.4513], ["O", "4c", 0.2432, 0.1666, 0.0168]], "relaxed_in": "r²SCAN+U (U = 1 eV on Ce and 1 eV on V)", "starting_structure": "a calculated one from the Alexandria database"}, "values": {"curie_temperature_K": 63, "mean_field_temperature_K": 86, "curie_weiss_temperature_K": 77, "model_keeps_the_order": true, "magnon_bandwidth_meV": 53, "spin_wave_stiffness_meV_Å2": 95, "exchange_stiffness_pJ_per_m": 0.8, "mean_spins_with_what_they_induce_μB": {"V1": 1.0, "V2": 2.0}, "chief_couplings": [{"pair": "V1–V2", "distance_Å": 3.18, "neighbours": 2, "J_meV": 5.7}, {"pair": "V1–V2", "distance_Å": 4.38, "neighbours": 2, "J_meV": 1.3}, {"pair": "V1–V2", "distance_Å": 5.86, "neighbours": 2, "J_meV": 1.01}, {"pair": "V1–V2", "distance_Å": 6.38, "neighbours": 2, "J_meV": 0.55}, {"pair": "V2–V2", "distance_Å": 5.0, "neighbours": 2, "J_meV": 0.76}, {"pair": "V2–V2", "distance_Å": 5.25, "neighbours": 2, "J_meV": 0.82}, {"pair": "V2–V2", "distance_Å": 6.43, "neighbours": 4, "J_meV": 0.35}, {"pair": "V2–V2", "distance_Å": 6.69, "neighbours": 4, "J_meV": 0.31}, {"pair": "V2–V2", "distance_Å": 6.77, "neighbours": 2, "J_meV": 0.55}, {"pair": "V1–V1", "distance_Å": 5.25, "neighbours": 2, "J_meV": 0.14}, {"pair": "V1–V1", "distance_Å": 6.77, "neighbours": 2, "J_meV": 1.37}]}, "ground_state": {"method": "r²SCAN+U", "program": "dft", "energy_above_hull_meV_per_atom": 69, "magnetic_order": "ferromagnetic"}, "notes_on_the_results": {"notes": ["They are fitted to E = −Σ J e·e over pairs of unit vectors, so a positive J favours parallel spins. There are 14 couplings, out to 6.8 Å, which take in those of longer bonds. Of the couplings, 3 are too small to tell from none, and taken as none. The fit has no separate term for one bond within that reach, at 6.41 Å, so its coupling is either missing or taken in by others. The fit misses the energies by 0.08 meV per spin, where those energies span 17 meV per spin.", "All of one atom's couplings add up to: V1 +20.2, V2 +24.0 meV.", "In the model this order is stable against every small turn, so no spiral, canting or other order lies lower.", "The magnons are from linear spin-wave theory without anisotropy. Their stiffness is the geometric mean of three principal values that run from 65 to 160 meV Å².", "With the same couplings, quantum spins that all had one S would have mean-field and Curie–Weiss temperatures (S + 1)/S times as large as these classical ones. But the model's moments differ in size, and if the real spins do too, no such factor holds.", "The remaining notes are on the crystal's structure and ground state.", "The crystal's relaxation began in space group I-4 with 12 atoms in the primitive cell, and didn't keep that symmetry."]}, "run_times": {"this_property": ["r²SCAN+U single point, 21 runs (spin-polarised): from 2.0 min to 15 min (both of those: 48 atoms, 36 k-points) on 16 vCPUs, summing to 2.3 h.", "UppASD, classical Heisenberg Monte Carlo temperature scan with the model's ground state and spin waves (4 spins and 34 couplings per cell, supercells of some thousands of spins): 25 s on 16 vCPUs (AMD EPYC).", "Together these used 37 vCPU-hours."]}}